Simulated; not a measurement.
{"formula": "Ba2InGa2", "space_group": "C2/c", "property": "Bader charges", "method": {"name": "r²SCAN, with Bader's analysis of the density", "program": "our DFT code", "known_error": "In our tests on over 100 crystals, our DFT code's and VASP's mean charges of an element differed by 0.01 e in the median, and by about 0.3 e at most, in perchlorates, where our DFT code's match a calculation with all the electrons."}, "notes": ["A Bader charge is not an oxidation state: in a salt it's usually smaller, and in an alloy it also counts how the atoms share the space.", "Our own script averages the atoms' charges, and gives any maximum of the density on a bond between two like atoms of a non-metal or metalloid to those atoms.", "Electrons between the atoms, as in an electride, count as an atom's unless the density has a maximum there."], "values": {"mean_charges_e": {"Ba": 1.15, "In": -0.61, "Ga": -0.84}, "mean_basin_volumes_Å3": {"Ba": 30.4, "In": 37.7, "Ga": 31.0}}, "structure": {"cell": {"a": 11.162, "b": 6.576, "c": 9.199, "beta": 107.92}, "sites": [["Ba", "8f", 0.1415, 0.1497, 0.1377], ["In", "4e", 0, 0.6171, 0.25], ["Ga", "8f", 0.1545, 0.3551, 0.4945]], "relaxed_in": "r²SCAN", "starting_structure": "a calculated one from the Alexandria database"}, "ground_state": {"method": "r²SCAN", "program": "our DFT code", "energy_above_hull_meV_per_atom": 98, "magnetic_order": "none"}, "run_times": {"this_property": ["Our DFT code, r²SCAN single point with Bader charges (10 atoms, 288 k-points): 17 s on 16 vCPUs (AMD EPYC)."]}}